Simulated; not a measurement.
{"formula": "YScGeO5", "space_group": "C2/c", "property": "Bader charges", "method": {"name": "r²SCAN, with Bader's analysis of the density", "program": "our DFT code", "known_error": "In our tests on over 100 crystals, our DFT code's and VASP's mean charges of an element differed by 0.01 e in the median, and by about 0.3 e at most, in perchlorates, where our DFT code's match a calculation with all the electrons."}, "notes": ["A Bader charge is not an oxidation state: in a salt it's usually smaller, and in an alloy it also counts how the atoms share the space.", "Our own script averages the atoms' charges, and gives any maximum of the density on a bond between two like atoms of a non-metal or metalloid to those atoms.", "The remaining notes are on the crystal's structure and ground state.", "The gap in r²SCAN is typically 20 to 30% too narrow, by our tests."], "values": {"mean_charges_e": {"Y": 2.29, "Sc": 2.13, "Ge": 2.43, "O": -1.37}, "mean_basin_volumes_Å3": {"Y": 13.3, "Sc": 8.2, "Ge": 7.8, "O": 14.4}}, "structure": {"cell": {"a": 6.731, "b": 9.06, "c": 7.179, "beta": 112.46}, "sites": [["Y", "4e", 0, 0.3275, 0.25], ["Sc", "4a", 0, 0, 0], ["Ge", "4e", 0, 0.6734, 0.25], ["O", "4e", 0, 0.0949, 0.25], ["O", "8f", 0.1213, 0.2156, 0.6225], ["O", "8f", 0.1705, 0.4493, 0.9287]], "relaxed_in": "r²SCAN", "starting_structure": "a calculated one from the Alexandria database"}, "ground_state": {"method": "r²SCAN", "program": "our DFT code", "energy_above_hull_meV_per_atom": 69, "magnetic_order": "none"}, "run_times": {"this_property": ["Our DFT code, r²SCAN single point with Bader charges (16 atoms, 192 k-points): 9 s on 16 vCPUs (AMD EPYC)."]}}